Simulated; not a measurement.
{"formula": "GeF3", "space_group": "Fm-3m", "property": "point defect", "of": {"defect": "F vacancy"}, "method": {"name": "r²SCAN supercell at one k-point, searched from several starting structures in PBEsol, corrected for its size, and set against HSE06's band edges", "program": "VASP 6.6.1, with our DFT code for the band edges and the permittivity, and pydefect 0.10.1 for the correction", "known_error": "Seven anion vacancies' levels were 0.6 eV from measured ones on average; formation energies were 0.5 eV off for Schottky and Frenkel pairs, nearly all in halides, and a like calculation of neutral oxygen vacancies was 0.8 eV off."}, "notes": ["The remaining notes are on the crystal's structure and ground state.", "The gap of a halide in r²SCAN is typically 25 to 35% too narrow, by our tests."], "caution": "Some of these results are doubtful; see the notes after them.", "structure": {"cell": {"a": 8.053}, "sites": [["Ge", "4a", 0, 0, 0], ["Ge", "4b", 0.5, 0.5, 0.5], ["F", "24e", 0.2241, 0, 0]], "relaxed_in": "r²SCAN", "starting_structure": "a calculated one, made by putting other elements into a structure from the Materials Project or the Crystallography Open Database and relaxing it with the learned potential PET-OMat"}, "values": {"stable_charges": null, "transition_levels": null, "formation_energy_with_fermi_level_at_valence_band_top_eV": null, "formation_energy_with_fermi_level_in_mid_gap_eV": null}, "ground_state": {"method": "r²SCAN", "program": "our DFT code", "energy_above_hull_meV_per_atom": 34, "magnetic_order": "none"}, "notes_on_the_results": {"notes": ["Charges from +3 to −1 were calculated, in a supercell of 48 atoms whose images lie 9.9 Å apart. There, at one mean-value k-point, away from Γ, VASP relaxed 14 defect structures with PBEsol, and then, with r²SCAN, the best at each charge that the defect held. A relaxation stops, often at its first step in the second functional, once it is predicted to gain under 4 meV more in the first or 8 meV in the second, and that gain is counted. One that runs out of steps may have up to 50 meV left. The size correction (after Kumagai and Oba) uses a static permittivity of 21.", "The band edges are HSE06's, by our DFT code, 5.2 eV apart. Aligned by the mean electrostatic potential, HSE06's valence-band top lies 0.52 eV below r²SCAN's, and its conduction-band bottom 0.36 eV above r²SCAN's, whose gap is 4.27 eV with the supercell's settings. Unless it is said below, a deep level stays put while those edges move, so its depth changes by that edge's shift.", "The defect's levels aren't settled, since at a charge of +3, +2, 0 and −1 the whole cell rearranged. Started from the same rearrangement, the perfect supercell gains nothing that matters in PBEsol, so the rearrangement is the defect's own, and reaches too far for this cell.", "The study goes on without counting those runs of the defect, so none of the numbers below is settled. That leaves no calculated state at a charge of +3, +2, 0 and −1, though one there may be stable. It may lie far lower, so any formation energy below may be far too high, and any charge beyond those that were calculated is a guess. As the Fermi level rises through the gap, the defect's charge goes from +1 to 0. (+1/0) isn't settled: at a charge of 0, a state that holds its electron may be missing. It isn't known whether the defect can turn negative.", "At a charge of +1, its nearest Ge (at first 1.80 Å away) moves about 0.25 Å outwards.", "Formation energy, not settled: 0.62 eV with the Fermi level in mid-gap (−1.96 eV at the valence-band top and 3.18 eV or less at the conduction-band bottom), under the conditions of growth that favour the defect most, with a chemical potential, counted from the element at 0 K, of −2.93 eV for F, in equilibrium with solid Ge₃F₈ from the Materials Project and solid GeF₄ from our own calculations. Where the energy is below zero, the defect would form until it had moved the Fermi level. These energies put the crystal 34 meV per atom above its competing phases of other formulas, so it is taken as level with them, which narrows the chemical potentials' range or fixes them.", "At a charge of −1 at least one starting structure didn't settle, or rearranged the whole cell, and is left out. Not every starting structure settled in the search for a distortion that traps an electron at a charge of +1, so a lower state at a charge of 0 may have been missed.", "These further numbers aren't settled. States at a charge of +3, +2, 0 and −1 aren't counted, since the whole cell rearranged. If they are counted, then by r²SCAN's own states, at +3, +2, +1, 0 and −1, (+3/+1) lies 2.09 eV above the valence-band top, (+1/−1) lies 2.15 eV above the valence-band top, the metastable (+1/0) lies 2.08 eV below the conduction-band bottom, the uncounted state at a charge of +2 misses being stable by 0.58 eV and the uncounted state at a charge of 0 misses being stable by 0.93 eV. The formation energy in mid-gap is then −0.23 eV, under the conditions of growth that favour the defect most. At a charge of 0 the search for a trapped electron found one that is bound by 2.70 eV, but without the electron that structure relaxes in PBEsol to 0.14 eV below the counted one at +1. The distortion that traps the electron costs 2.29 eV, so that its light would peak at 0.17 eV.", "The remaining notes are on the crystal's structure and ground state.", "Only estimates put some other structures of this formula higher, so one may still be lower. They rest partly on a stored DFT result in our DFT code's r²SCAN+rVV10, shifted by a fit to the scale of our DFT code's r²SCAN, and partly on a structure that a learned potential relaxed, and DFT didn't."]}, "run_times": {"this_property": ["Our DFT code, r²SCAN single point, 2 runs (8 atoms): 3 s (4×4×4 k-mesh) and 7 s (7×7×7 k-mesh) on 4 vCPUs.", "Our DFT code, HSE06 single point (8 atoms, 4×4×4 k-mesh): 8 s on 16 vCPUs (Intel Xeon).", "Our DFT code, r²SCAN single point with band energies (8 atoms, 5×5×5 k-mesh, bands at 4 k-points): 11 s on 4 vCPUs (Intel Xeon).", "Our DFT code, r²SCAN DFPT Γ-point phonons, permittivity and Born charges with their ground state (8 atoms, 4×4×4 k-mesh, further k-points of its own for the field's response): 16 s on 4 vCPUs (AMD EPYC 9R45).", "pydefect, finite-size charge corrections, 24 runs: 2 to 4 s each on 4 vCPUs (AMD EPYC), summing to 60 s.", "Its runs, timed or not, include those on the perfect crystal, and any on an element, but not those behind its hull of competing phases."]}}